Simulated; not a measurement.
{"formula": "Sr3Te2S", "space_group": "P-3m1", "property": "Seebeck coefficient against doping and temperature", "of": {"carriers": "electrons"}, "method": {"name": "Boltzmann equation at a constant relaxation time, on r²SCAN's bands with spin–orbit coupling and without rVV10", "program": "The DFT code and BoltzTraP2 26.3.1", "known_error": "In our only tests with gaps over 1 eV in r²SCAN, on three oxides and TiCoSb, whose gaps reach 2.2 eV, it fell short of all 14 measured coefficients, typically by a third. Our checks add no k-points between the lines that a note describes, so a value can occasionally be off by several times what they show, above all where many bands cross near an edge, as in a supercell."}, "notes": ["Each mass is that of one parabolic band with as many electrons and the same conductivity or Seebeck coefficient.", "The values without an axis are for grains of all orientations side by side.", "While one sign of carrier conducts, the coefficient depends on how the relaxation time changes with energy, and not on its length. The second set of values has scattering in proportion to the density of states, which in doped crystals missed measurements by more, nearly always falling short, and sometimes had the wrong sign.", "The highest power factor is sought among the dopings of 10¹⁷ to 10²¹ per cm³ that give the coefficient the carriers' own sign, and leave the Fermi level within 0.5 eV of the gap.", "Doping only moves the Fermi level in the static crystal's bands, which is crude at 10²¹ per cm³. Phonon drag and polarons are left out, and whether the crystal can be so doped or so heated isn't calculated.", "The remaining notes are on the crystal's structure and ground state.", "The gap in r²SCAN+rVV10 is typically 20 to 30% too narrow, by our tests.", "With spin–orbit coupling a gap in r²SCAN+rVV10 is usually too narrow, so it needn't be nearer the real one than the gap without."], "structure": {"cell": {"a": 4.55, "c": 11.216}, "sites": [["Sr", "1a", 0, 0, 0], ["Sr", "2d", "1/3", "2/3", 0.3537], ["Te", "2d", "1/3", "2/3", 0.8233], ["S", "1b", 0, 0, 0.5]], "relaxed_in": "r²SCAN+rVV10", "starting_structure": "a calculated one from the Open Quantum Materials Database"}, "values": {"net_doping_per_cm3": [1e+18, 1e+19, 1e+20, 1e+21], "seebeck_coefficient_microvolt_per_K": {"300 K": [-489, -293, -120, -30], "600 K": [-579, -382, -193, -58], "900 K": [-632, -434, -241, -83]}, "seebeck_coefficient_with_scattering_by_density_of_states_microvolt_per_K": {"300 K": [-444, -250, -87, -15], "600 K": [-532, -335, -151, -32], "900 K": [-583, -386, -195, -50]}, "seebeck_coefficient_by_axis_microvolt_per_K": {"a": {"300 K": [-489, -293, -120, -30], "600 K": [-579, -382, -193, -59], "900 K": [-632, -435, -242, -86]}, "c": {"300 K": [-489, -294, -120, -29], "600 K": [-579, -382, -193, -56], "900 K": [-631, -433, -240, -78]}}, "conductivity_over_relaxation_time_1e18_per_ohm_m_s": {"300 K": [0.073, 0.73, 7.1, 63], "600 K": [0.071, 0.71, 7.0, 63], "900 K": [0.068, 0.68, 6.8, 61]}, "conductivity_over_relaxation_time_by_axis_1e18_per_ohm_m_s": {"a": {"300 K": [0.074, 0.74, 7.2, 64], "600 K": [0.072, 0.72, 7.1, 63], "900 K": [0.069, 0.69, 6.9, 62]}, "c": {"300 K": [0.071, 0.71, 6.9, 62], "600 K": [0.069, 0.69, 6.8, 61], "900 K": [0.067, 0.66, 6.6, 59]}}, "undoped_seebeck_coefficient_microvolt_per_K": {"900 K": -442}, "undoped_seebeck_coefficient_with_scattering_by_density_of_states_microvolt_per_K": {"900 K": -112}, "undoped_seebeck_coefficient_by_axis_microvolt_per_K": {"a": {"900 K": -286}, "c": {"900 K": -904}}, "undoped_conductivity_over_relaxation_time_1e18_per_ohm_m_s": {"900 K": 9.7e-05}, "undoped_conductivity_over_relaxation_time_by_axis_1e18_per_ohm_m_s": {"a": {"900 K": 0.00011}, "c": {"900 K": 7.3e-05}}, "undoped_carriers_of_each_sign_per_cm3": {"900 K": 950000000000000.0}, "fermi_level_above_the_conduction_band_bottom_eV": {"300 K": [-0.08, -0.02, 0.07, 0.35], "600 K": [-0.22, -0.1, 0.04, 0.34], "900 K": [-0.38, -0.2, 0.0, 0.33]}, "conductivity_mass_in_electron_masses": {"300 K": [0.39, 0.39, 0.39, 0.44], "600 K": [0.4, 0.4, 0.4, 0.45], "900 K": [0.41, 0.41, 0.42, 0.46]}, "seebeck_mass_in_electron_masses": {"300 K": [0.96, 0.97, 0.97, 0.99], "600 K": [0.97, 0.97, 0.98, 0.98], "900 K": [0.98, 0.98, 0.98, 0.97]}, "highest_power_factor_over_relaxation_time_1e10_W_per_m_K2_s": {"300 K": 10, "600 K": 28, "900 K": 50}, "doping_at_that_power_factor_per_cm3": {"300 K": 9e+19, "600 K": 2e+20, "900 K": 4e+20}, "seebeck_coefficient_at_that_power_factor_microvolt_per_K": {"300 K": -130, "600 K": -136, "900 K": -141}, "gap_of_these_bands_eV": 1.79}, "ground_state": {"method": "r²SCAN+rVV10", "program": "dft", "energy_above_hull_meV_per_atom": 37, "magnetic_order": "none"}, "notes_on_the_results": {"notes": ["The bands have a gap of 1.79 eV, against a gap of 2.04 eV without spin–orbit coupling.", "Within 0.3 eV of their bottom, the conduction bands have minima at M (3 valleys). Valleys with a barrier of under 15 meV between them count as one. Where two bands cross, the interpolation can make the crossing look like a valley.", "The sums count the calculated bands' states within 1.2 eV of the band edges, with BoltzTraP2's limit on the Fermi function's argument (fd._FD_XMAX) set to 60. For the second set, our script finds the mean squared velocity at each energy in bins of 0.005 meV, on up to eight randomly shifted k-meshes.", "BoltzTraP2 interpolated the bands from 469 k-points that symmetry leaves distinct, and misses further points near the edges by about 1 meV. The crystal's lattice planes lie up to 11.2 Å apart, so each k-point near a band edge was put on a line of 12 across the zone, at right angles to those planes. As a check, the sums were repeated with lines of half as many, and with a Fourier series that is smoother from one line to the next, each time with other random shifts. That changes the given tables of Seebeck coefficients and conductivities by 1% or less, with a coefficient's size taken as at least 86 μV/K and at most 500.", "The undoped values hang on the gap, and the coefficient above all on the assumption that electrons and holes have the same relaxation time. At 900 K they hold only for a perfect crystal, since a real one's defects can outnumber so few carriers. At 300 and 600 K so few carriers cross the gap that they aren't given."]}, "run_times": {"this_property": ["r²SCAN single point, 2 runs (6 atoms): 7 s (50 k-points) and 9 s (243 k-points) on 4 vCPUs (AMD EPYC).", "r²SCAN single point with band energies, 2 runs (6 atoms, 50 k-points): 8 s (bands at 20 k-points) and 10 s (bands at 52 k-points) on 4 vCPUs (AMD EPYC).", "r²SCAN+SOC single point with band energies, 3 runs (6 atoms, 50 k-points): from 11 s (bands at 110 k-points) to 14 s (bands at 88 k-points) on 16 vCPUs, summing to 37 s.", "r²SCAN+SOC single point with band energies, 2 runs (6 atoms, 50 k-points, bands at 143 k-points): 93 s to 1.8 min each on 4 vCPUs (Intel Xeon).", "BoltzTraP2, band interpolation and Boltzmann transport, 3 runs (6 atoms, 7 bands): from 9 s to 10 s (both of those: 469 irreducible k-points) on 4 vCPUs (AMD EPYC), summing to 28 s.", "BoltzTraP2, band interpolation and search for valleys (6 atoms, 7 bands, 189 irreducible k-points): 3 s on 4 vCPUs (AMD EPYC).", "Together these used 27 vCPU-minutes."]}}